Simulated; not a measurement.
{"formula": "NaCaNpCl6", "space_group": "P-31c", "property": "magnetic ground state among collinear orders", "method": {"name": "r²SCAN+rVV10", "program": "dft", "known_error": "On compounds of Ce, Yb and the actinides in our tests, it told rightly whether a magnet has a net moment or is an antiferromagnet in 29 of 41, and gave moments to 30 of 43 that have no magnetic order."}, "notes": ["The moments are spins alone, and a site's is that within a sphere whose radius is about 0.4 of its atom's shortest bond.", "The values with spin–orbit coupling rest on a further run, with no atom moved and the spins started along c. All the others leave it out. A small change in an actinide's spin doesn't show that the coupling matters little.", "A partly filled 5f shell has several states in r²SCAN, and a calculation can end in one that is up to 0.1 eV per atom above the lowest, with another gap and another ranking of the magnetic orders.", "The moments on neptunium are the spins alone, without the orbital moment, which opposes the spin and is usually as large or larger. The real moments on neptunium, and their order, may be quite different, or they may vanish.", "r²SCAN puts the filled 5f levels of neptunium too high and the empty ones too low, so the real gap may be much wider than r²SCAN's, as it was by 1.5 to 2 eV in our tests of three dioxides.", "With spin–orbit coupling a gap in r²SCAN+rVV10 is usually too narrow, so it needn't be nearer the real one than the gap without."], "caution": "Some of these results are doubtful; see the notes after them.", "structure": {"cell": {"a": 7.039, "c": 11.773}, "sites": [["Na", "2b", 0, 0, 0], ["Ca", "2c", "1/3", "2/3", 0.25], ["Np", "2d", "2/3", "1/3", 0.25], ["Cl", "12i", -0.0032, 0.3404, 0.6264]], "relaxed_in": "r²SCAN+rVV10", "starting_structure": "a calculated one from the Alexandria database"}, "values": {"magnetic_order": "ferromagnetic", "kind_of_order_is_decided_in_this_method": false, "net_moment_μB_per_formula_unit": 4.0, "magnetisation_T": 0.18, "site_moments_μB": {"Np": 3.68}, "with_spin_orbit": {"sizes_of_spin_moments_μB": {"Np": 3.55}, "net_spin_moment_μB_per_formula_unit": 3.87}, "without_it_on_the_same_k_points": {"sizes_of_spin_moments_μB": {"Np": 3.68}, "net_spin_moment_μB_per_formula_unit": 4.0}, "list_of_orders": [{"order": "spins opposed in 2/3 of the Np–Np pairs at 7.04 Å and 2/3 at 7.15 Å", "energy_meV_per_magnetic_atom": -0.1}, {"order": "spins opposed in 2/3 of the Np–Np pairs at 7.04 Å and half at 7.15 Å", "energy_meV_per_magnetic_atom": -0.1}, {"order": "spins opposed in 2/3 of the Np–Np pairs at 7.04 Å and 1/3 at 7.15 Å", "energy_meV_per_magnetic_atom": -0.1}, {"order": "spins opposed in none of the Np–Np pairs at 7.04 Å and all at 7.15 Å", "energy_meV_per_magnetic_atom": -0.1}, {"order": "parallel spins", "energy_meV_per_magnetic_atom": 0}]}, "ground_state": {"method": "r²SCAN+rVV10", "program": "dft", "energy_above_hull_meV_per_atom": 69}, "notes_on_the_results": {"notes": ["By their coarse meshes of k-points, the list's energies can be several meV off.", "The magnetic order is undecided, since the lowest states are too close to rank with confidence. One of them has opposed spins and no net moment, and the values are for another. The spins lie 7.0 Å or more apart and hardly couple, so they would be paramagnetic at all but the lowest temperatures.", "This is the lowest state found from six collinear starts. The list's distances and energies, per Np, are from rougher runs with fewer k-points, on the structure relaxed from parallel spins. The differences below zero are too small for those runs to tell, and the lowest had no final run. The list leaves out further states, from 0.0 up."]}}